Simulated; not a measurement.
{"formula": "La2YFe9", "space_group": "R-3m", "property": "magnetic ground state among collinear orders", "method": {"name": "r²SCAN", "program": "dft", "known_error": "On metals of V to Ni other than oxides and halides in our tests, it told rightly whether a magnet has a net moment or is an antiferromagnet in 82 of 96, made strong magnets' net moments 14% too large on average, and gave moments to 13 of 22 that have no magnetic order. Its competing phases and elements may have used any of our builds. Put on one zero, their energies agreed within 0.13 meV per atom in nine of ten, but about one magnetic run in fifty ended in another state."}, "notes": ["The moments are spins alone, and a site's is that within a sphere whose radius is about 0.4 of its atom's shortest bond.", "A label such as Fe1 counts that element's sites, in the structure's order.", "Moments that are too large can reverse the polarisation's sign, as they do in iron.", "r²SCAN puts the magnetic metals Cr, Fe and Co too low in energy beside many of their compounds, so one that has been made can seem unstable, most of all where that element is among its competing phases.", "In our tests r²SCAN made most magnetic metals' net moments too large, a few by over half. A weak moment can be several times too large, and even a large one may not be real."], "caution": "Some of these results are doubtful; see the notes after them.", "structure": {"cell": {"a": 5.217, "c": 25.087}, "sites": [["La", "6c", 0, 0, 0.1414], ["Y", "3a", 0, 0, 0], ["Fe", "3b", 0, 0, 0.5], ["Fe", "6c", 0, 0, 0.3326], ["Fe", "18h", 0.1634, 0.8366, 0.4114]], "relaxed_in": "r²SCAN", "starting_structure": "a calculated one from the Alexandria database"}, "values": {"magnetic_order": "ferromagnetic", "kind_of_order_is_decided_in_this_method": true, "net_moment_μB_per_formula_unit": 20.74, "magnetisation_T": 1.23, "site_moments_μB": {"La": -0.43, "Y": -0.36, "Fe1": 2.68, "Fe2": 2.77, "Fe3": 2.72}, "spin_polarisation_at_fermi_level_percent": -47, "list_of_orders": [{"order": "parallel spins", "energy_meV_per_magnetic_atom": 0}, {"order": "spins opposed in 1/6 of the Fe2–Fe3 pairs at 2.47 Å, none of the Fe1–Fe3 pairs at 2.67 Å and none of the Fe1–Fe2 pairs at 4.20 Å", "energy_meV_per_magnetic_atom": 92}, {"order": "spins opposed in none of the Fe2–Fe3 pairs at 2.47 Å, all of the Fe1–Fe3 pairs at 2.67 Å and all of the Fe1–Fe2 pairs at 4.20 Å", "energy_meV_per_magnetic_atom": 99}, {"order": "spins opposed in all of the Fe2–Fe3 pairs at 2.47 Å, none of the Fe1–Fe3 pairs at 2.67 Å and all of the Fe1–Fe2 pairs at 4.20 Å", "energy_meV_per_magnetic_atom": 247}]}, "ground_state": {"method": "r²SCAN", "program": "dft", "energy_above_hull_meV_per_atom": 109}, "notes_on_the_results": {"notes": ["By their coarse meshes of k-points, the list's energies can be several meV off.", "The polarisation is averaged over about 0.1 eV, and is negative since it favours the minority spin.", "The opposed moments on La and Y are too small to count in the order's name, and over 0.5 μB they would make it ferrimagnetic.", "This is the lowest state found from 16 collinear starts. The list's distances and energies, per Fe, are from rougher runs with fewer k-points, on the structure relaxed from parallel spins. With the two compared states relaxed and with the full k-points, the best other state lies 72 meV per Fe higher. The list leaves out further states, from +133 up."]}}